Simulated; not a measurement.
{"formula": "Co2Ta9S6", "space_group": "P-62m", "property": "magnetocrystalline anisotropy and orbital moments", "method": {"name": "r²SCAN with spin–orbit coupling, in the projected form, by second variation, summed by tetrahedra, without the spins' canting", "program": "dft", "known_error": "On 20 ferromagnetic metals in our tests, given their measured structures and orders, it had the measured easy direction for 16 and the anisotropy constant within a factor of two for 10, but another order can reverse its sign. r²SCAN has no unique form for spins that can tilt. On 60 random magnets with small cells, in the DFT code but with smearing, older PAW data and coarser k-meshes, the spin–orbit part in its multicollinear form, which we trust less, differed from the projected form's by a median of 21%, and had the other sign for 6."}, "notes": ["With so heavy an element, second variation can be a third off a self-consistent result.", "The anisotropy is for 0 K, and includes the dipolar energy. We haven't tested the orbital moments against measurements.", "The remaining notes are on the crystal's structure and ground state.", "r²SCAN can give a metal moments that are too large, or that the real one lacks, and can choose the wrong order."], "structure": {"cell": {"a": 10.294, "c": 6.602}, "sites": [["Co", "4h", "1/3", "2/3", 0.2244], ["Ta", "6i", 0.4566, 0, 0.2513], ["Ta", "6j", 0.1927, 0.7387, 0], ["Ta", "6k", 0.2102, 0.7398, 0.5], ["S", "3f", 0.2737, 0, 0], ["S", "3g", 0.2741, 0, 0.5], ["S", "6i", 0.703, 0, 0.2602]], "relaxed_in": "r²SCAN", "starting_structure": "a measured one from the Crystallography Open Database"}, "values": {"anisotropy_constant_MJ_per_m3": 0.36, "anisotropy_energy_meV_per_magnetic_atom": 0.34, "easy_axis": "c", "direction_is_clear_of_the_k_point_error": true, "orbital_moments_μB": {"spins along c": {"Co": 0.053}, "spins along a": {"Co": 0.066}}}, "ground_state": {"method": "r²SCAN", "program": "dft", "energy_above_hull_meV_per_atom": 0, "magnetic_order": "antiferromagnetic"}, "notes_on_the_results": {"notes": ["In the calculated order, spins are opposed in all of the Co–Co pairs at 2.96 Å and in all at 3.64 Å. The real crystal's pattern can be another.", "Spin–orbit coupling is added to the collinear state by second variation. In r²SCAN the spin moments within atomic spheres are Co ±0.78 μB.", "The easy axis is c. Spins at right angles to it, along a, cost 0.341 meV per magnetic atom more, so K = 0.360 MJ/m³, to within about 0.045 from the k-points and how they are summed.", "In meV per magnetic atom, the energy along a less that along c is made of +0.257 from spin–orbit coupling in second variation with smearing, +0.085 from removing the smearing and −0.002 from the dipolar fields between the atoms (without a sample's shape). Half the change in each element's spin–orbit energy is Co −0.044, Ta +0.192, S +0.007. That splits what two elements cause together equally between them, and would add up to the first part if second order were exact. Here the shares add up to +0.155, which is far from it, so they are at best a rough guide to which element causes the anisotropy.", "Orbital moments are means over a site's atoms, projected on orthogonalised (Löwdin) atomic orbitals, in second variation, and positive where parallel to the atom's spin.", "The dipolar part is summed over the spin density of the run without spin–orbit coupling. It leaves out each atom's field on itself, taking an atom to be all the points that lie nearest to it. With touching spheres as the atoms, it would be −0.003 meV per magnetic atom, in place of −0.002.", "In its projected form, r²SCAN sees the spin density only along the direction that is being tested, so a tilt of the spins away from that direction has no exchange field. Symmetry lets the spins cant when they lie along some of these directions. The projected form leaves out the energy of that canting, which can exceed the whole anisotropy, and reverse its sign.", "The finest k-mesh has 2,592 points. The directions' energies are summed on it by tetrahedra, which have no smearing but converge more slowly with the k-mesh. The density, the spin and orbital moments and the elements' shares have a Gaussian smearing of 0.1 eV. The PAW data and the cutoff, of 561 eV, are the defaults of the DFT code."]}, "run_times": {"this_property": ["r²SCAN single point (34 atoms, 96 k-points, spin-polarised): 94 s on 16 vCPUs (Intel Xeon).", "NumPy and SciPy, dipolar sum over the spin density: 16 s on 16 vCPUs (Intel Xeon).", "r²SCAN single point with force-theorem magnetic anisotropy, continued from the converged state, 2 runs (34 atoms, 96 k-points, spin-polarised): 16 min (768-point k-mesh for the non-self-consistent bands) and 44 min (2,592-point k-mesh for the non-self-consistent bands) on 16 vCPUs (Intel Xeon).", "Together these used 17 vCPU-hours."]}}